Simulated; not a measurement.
{"formula": "Nb2FeB2", "space_group": "Cmmm", "property": "Mössbauer parameters", "of": {"nucleus": "57Fe"}, "method": {"name": "r²SCAN", "program": "dft", "known_error": ""}, "notes": ["The parameters are for atoms at rest. Velocities are for the γ ray of 14.41 keV. The splitting has the sign of eQVzz, for the excited level's tabulated quadrupole moment Q of +160 mb (Stone, IAEA, INDC(NDS)-0833, 2021).", "The isomer shift is against α-iron, at room temperature, from the density at the nucleus by a straight line that is fitted to the measured shifts of 37 sites. A negative field opposes the moment. The field's orbital and dipolar parts are left out. It isn't given as a value for a metal that is under two thirds Fe or has a platinum metal, since in our tests it was 8 to 20 T too small in FeNi, FePt and FeRh, so a small one can even have the wrong sign.", "The gradients are those of the magnetic state, whose order, uneven filling of the orbitals or slight distortion can give a site a gradient or an asymmetry that the structure's symmetry forbids.", "The remaining notes are on the crystal's structure and ground state.", "r²SCAN puts the magnetic metals Cr, Fe and Co too low in energy beside many of their compounds, so one that has been made can seem unstable, most of all where that element is among its competing phases.", "r²SCAN can give a metal moments that are too large, or that the real one lacks, and can choose the wrong order."], "caution": "The crystal's structure or ground state is in some doubt; see the notes after the results.", "values": {"sites": {"Fe": {"isomer_shift_mm_per_s": -0.02, "quadrupole_splitting_mm_per_s": 0.02, "Vzz_1e21_V_per_m2": 0.113, "asymmetry": 0.48, "Vzz_axis": "along b (towards a neighbouring B)", "contact_hyperfine_field_T": null, "spin_moment_in_atomic_sphere_μB": 2.44}}}, "structure": {"cell": {"a": 3.093, "b": 11.428, "c": 3.262}, "sites": [["Nb", "4i", 0, 0.1356, 0], ["Fe", "2c", 0.5, 0, 0.5], ["B", "4j", 0, 0.2915, 0.5]], "relaxed_in": "r²SCAN", "starting_structure": "a calculated one from the Open Quantum Materials Database"}, "ground_state": {"method": "r²SCAN", "program": "dft", "energy_above_hull_meV_per_atom": 54, "magnetic_order": "ferromagnetic"}, "notes_on_the_results": {"notes": ["At Fe the calculation gives a contact hyperfine field of +2.8 T.", "By Löwdin's projections, Fe's d orbitals hold 6.64 electrons, and dxy + dx²−y² − (dxz + dyz)/2 − dz² is +0.05, with z along the axis of Vzz. These counts move charge from anions to cations, so they compare only between sites with like neighbours, and to about 0.03 electron. A positive imbalance makes Vzz more positive, but uneven p orbitals, which aren't counted, often outweigh it.", "The remaining notes are on the crystal's structure and ground state.", "Another structure of this formula, one from the Materials Project in space group P4/mbm, lies 36 meV per atom below the crystal."]}, "run_times": {"this_property": ["r²SCAN single point with electric field gradients, 2 runs (5 atoms, spin-polarised): 34 s (6,804 k-points) and 37 s (3,234 k-points) on 16 vCPUs (Intel Xeon).", "r²SCAN single point (5 atoms, 1,920 k-points, spin-polarised): 94 s on 4 vCPUs (Intel Xeon).", "Together these used 25 vCPU-minutes."]}}